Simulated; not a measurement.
{"formula": "KCuSe", "space_group": "P6_3/mmc", "property": "refractive index and optical absorption", "method": {"name": "r²SCAN by independent particles, moved to HSE06's gap, without excitons, local fields, phonons or spin–orbit coupling", "program": "dft", "known_error": "In our tests on 54 crystals with direct gaps over 1.2 eV, it missed the refractive index measured below the gap by 3% on average, while Abbe numbers were about a quarter too high, and absorption near the edge was often only half the measured."}, "notes": ["The onsets share the error of HSE06's gap. In our tests on 80 compounds of Cu or Ag, HSE06 missed the measured gap by 0.35 eV on average, and was usually too narrow.", "The remaining notes are on the crystal's structure and ground state.", "A real form can lie above another if it is made at high pressure or temperature. DFT can also misrank two forms, as r²SCAN puts rutile above anatase, and hcp Co above bcc.", "r²SCAN puts Cu's and Ag's filled d levels too high, so such a compound's gap is typically 0.6 to 1.1 eV too narrow, and can close."], "caution": "Some of these results are doubtful; see the notes after them.", "structure": {"cell": {"a": 4.157, "c": 9.654}, "sites": [["K", "2a", 0, 0, 0], ["Cu", "2c", "1/3", "2/3", 0.25], ["Se", "2d", "1/3", "2/3", 0.75]], "relaxed_in": "r²SCAN", "starting_structure": "a measured one from the Crystallography Open Database"}, "values": {"refractive_index_at_long_wavelengths": 2.4, "electronic_permittivity": 5.78, "refractive_index_at_589_nm": 2.52, "refractive_index_at_589_nm_by_polarisation": {"across c": 2.72, "along c": 2.1}, "birefringence_at_long_wavelengths": 0.553, "birefringence_at_589_nm": 0.611, "abbe_number": null, "onset_of_direct_absorption_at_1_per_μm_eV": 1.35, "onset_above_band_gap_eV": 0.0, "onset_of_direct_absorption_at_10_per_μm_eV": 2.35, "direct_absorption_at_589_nm_per_μm": 7.2, "efficiency_of_an_ideal_solar_cell_0.5_μm_thick_by_direct_absorption_percent": 33.1}, "ground_state": {"method": "r²SCAN", "program": "dft", "energy_above_hull_meV_per_atom": 13, "magnetic_order": "none"}, "notes_on_the_results": {"notes": ["Every transition is moved up by 0.74 eV, which makes the least direct gap 1.35 eV, as in HSE06. That is also its band gap.", "The transition across r²SCAN's least direct gap, at Γ, is allowed: its Kane energy 2|p|²/m is 3.65 eV, as a mean over polarisations (5.5 across c and 0.00 along c). That is summed over the 2 transitions within about 0.03 eV of the lowest.", "Some polarisation reaches 1 per μm at 1.35 eV, and at 3.90 eV all of them do, a spread of 2.56 eV. By axis, it is first reached at 1.35 eV across c and 3.90 eV along c.", "Up to 8 eV, the mean ε₂, smoothed, has peaks of 2.3 at 2.5 eV, 6.9 at 4.6 eV and 6.0 at 7.4 eV.", "Light of 589 nm lies above the direct gap, so the index there is the real part of a complex one, which we haven't tested and which can change fast with the wavelength. The mean index doesn't rise from 656 nm to 486, where it is 2.53 and 2.40, so it has no Abbe number.", "Sunlight (AM1.5G) offers 34.8 mA/cm² above the band gap of 1.35 eV, of which a film 500 nm thick on a mirror, with no reflection at its front, absorbs 34.3. With only the radiative loss of a perfect absorber with that gap, a film's efficiency would be 33.1%. That is as uncertain as the absorption near the edge.", "The shift exceeds the gap that it corrects, so the strength of the absorption near the edge is uncertain.", "The remaining notes are on the crystal's structure and ground state.", "Another structure of this formula, one from Alexandria in space group Cmcm, lies 8 meV per atom below the crystal."]}, "run_times": {"this_property": ["HSE06 single point with band energies (6 atoms, 147 k-points, bands at 1 k-point): 24 s on 16 vCPUs (AMD EPYC).", "r²SCAN single point with independent-particle optics, 2 runs (6 atoms, 324 k-points): 11 s (1 k-point for the optics, 10 empty bands) and 2.5 min (28 empty bands) on 4 vCPUs (AMD EPYC).", "Together these used 17 vCPU-minutes."]}}